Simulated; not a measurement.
{"formula": "YGa2", "space_group": "P6/mmm", "property": "relaxed structure and ground state", "method": {"name": "r²SCAN0", "program": "dft", "in_general": "The crystal is relaxed with density functional theory in a plane-wave PAW code, using r²SCAN0, a hybrid of r²SCAN with a quarter of exact exchange, with spin. DFT starts from a learned potential's guess (PET-MAD or PET-OMat) where that lies near the starting structure, and from the starting structure too where the guess goes far. A few collinear magnetic orders are tried wherever a moment survives, and the relaxation keeps the starting symmetry unless such an order lowers it. All this is at 0 K, for perfectly ordered crystals, without zero-point energy, spin–orbit coupling, a Hubbard U or long-range dispersion forces. Here r²SCAN relaxes each crystal first and searches its magnetic orders. r²SCAN0 then relaxes it again on a coarser k-mesh, and its energy is corrected to the usual mesh by the change that r²SCAN shows between the two. In HSE06, where we tested it, that leaves an error of about 2 meV per atom in an insulator, and up to 20 in a metal. Where both functionals give a crystal no moments and a gap of over 0.15 eV, and r²SCAN shows that the coarser mesh displaces its structure, that is corrected in the same way."}, "notes": ["r²SCAN0 began from r²SCAN's result, and ran on a coarser k-mesh. Its energy is corrected to the usual mesh by the change that r²SCAN shows between the two, which in a metal leaves it uncertain by 5 to 20 meV per atom."], "structure": {"cell": {"a": 4.167, "c": 4.157}, "sites": [["Y", "1a", 0, 0, 0], ["Ga", "2d", "1/3", "2/3", 0.5]], "relaxed_in": "r²SCAN0", "starting_structure": "a measured one from the Crystallography Open Database", "before_relaxation": {"space_group": "P6/mmm", "cell": {"a": 4.217, "c": 4.111}, "sites": [["Y", "1a", 0, 0, 0], ["Ga", "2d", "1/3", "2/3", 0.5]]}}, "values": {"volume_Å3_per_atom": 20.83, "density_g_per_cm3": 6.07, "formation_energy_eV_per_atom": -0.808, "band_gap_eV": 0.0, "magnetic_order": "none"}, "measured": ["Measured at an unlisted temperature: a = 4.217 Å and c = 4.111 Å (Yatsenko et al., Journal of the Less-Common Metals 64, 185, 1979; COD 1523117). The relaxed volume is 1.3% smaller."], "notes_on_the_results": {"notes": ["Relaxed YGa₂: space group P6/mmm, 3 atoms in the primitive cell, 20.83 Å³ per atom, 6.07 g/cm³", "Neighbours: Y has 12 Ga at 3.18 Å. Ga has 3 Ga at 2.41 Å and 6 Y at 3.18 Å.", "Formation energy: −0.808 eV per atom, from hcp Y (space group P6_3/mmc, antiferromagnetic in the lowest state that our search found in r²SCAN0, unlike the real metal) and α-Ga (space group Cmce).", "Magnetism: no moments. No lower state with moments came from a search in r²SCAN.", "r²SCAN had relaxed the crystal to 20.82 Å³ per atom.", "Band gap (r²SCAN0): none, so it is a metal."]}, "run_times": {"this_calculation": ["r²SCAN single point, 6 runs (3 atoms): from 3 s (9×9×9 k-mesh, light settings) to 6 s (16×16×16 k-mesh) on 4 vCPUs, summing to 26 s.", "r²SCAN relaxation, 2 runs (3 atoms, 5 steps): 11 s (16×16×16 k-mesh) and 12 s (9×9×9 k-mesh) on 4 vCPUs.", "r²SCAN0 relaxation (3 atoms, 8×8×8 k-mesh, 4 steps): 64 s on 16 vCPUs (AMD EPYC).", "Together these used 20 vCPU-minutes."]}}